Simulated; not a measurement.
{"formula": "LaYO3", "space_group": "Pnma", "property": "point defect", "of": {"defect": "O vacancy", "site": ["O", "8d", 0.1937, 0.569, 0.692]}, "method": {"name": "r²SCAN supercell at one k-point, searched from several starting structures in PBEsol, corrected for its size, and set against HSE06's band edges, with the energies of the states that are stable or nearly so from a larger supercell of 200 atoms", "program": "VASP 6.6.1, with our DFT code for the band edges and the permittivity, and pydefect 0.10.1 for the correction", "known_error": "Seven anion vacancies' levels were 0.6 eV from measured ones on average; formation energies were 0.5 eV off for Schottky and Frenkel pairs, nearly all in halides, and a like calculation of neutral oxygen vacancies was 0.8 eV off; those tests had no larger supercell."}, "notes": ["The remaining notes are on the crystal's structure and ground state.", "The gap in r²SCAN is typically 20 to 30% too narrow, by our tests."], "caution": "Some of these results are doubtful; see the notes after them.", "values": {"host_band_gap_eV": 6.31, "stable_charges": [2, 1, 0, -1, -2], "further_charges_may_be_stable": true, "transition_levels": [{"charges": "+2/+1", "above_valence_band_eV": 3.27, "below_conduction_band_eV": 3.05}, {"charges": "+1/0", "above_valence_band_eV": 4.28, "below_conduction_band_eV": 2.03}, {"charges": "0/-1", "above_valence_band_eV": 5.31, "below_conduction_band_eV": 1.0}, {"charges": "-1/-2", "above_valence_band_eV": 5.48, "below_conduction_band_eV": 0.83}], "formation_energy_with_fermi_level_at_valence_band_top_eV": {"+2": -6.83, "+1": -3.56, "0": 0.72, "-1": 6.03, "-2": 11.51}, "formation_energy_with_fermi_level_in_mid_gap_eV": -0.52, "growth_for_these_energies": {"favours_the_defect": "most", "chemical_potentials_from_elements_at_0_K_eV": {"O": -6.14}, "in_equilibrium_with": ["the phases into which the crystal would decompose, in its place", "elemental La", "solid La₂O₃ from the Materials Project"]}, "opposite_growth": {"chemical_potentials_from_elements_at_0_K_eV": {"O": -1.1}, "in_equilibrium_with": ["the phases into which the crystal would decompose, in its place", "O₂ gas at 1000 K and 1 bar"], "adds_to_formation_energy_eV": 5.04}, "unpaired_electrons": {"+2": 0, "+1": 1, "0": 0, "-1": 1, "-2": 2}, "capture_of_a_carrier": {"charge_before": 1, "captures": "hole", "zero_phonon_line_eV": 3.27, "relaxation_energy_eV": 0.89, "mean_phonon_energy_meV": 46, "huang_rhys_factor": 19.1, "classical_barrier_to_nonradiative_capture_eV": 1.6, "emission_peak_if_radiative_eV": 2.38, "emission_width_at_300_K_eV": 0.56}}, "structure": {"cell": {"a": 6.089, "b": 8.526, "c": 5.884}, "sites": [["La", "4c", 0.049, 0.25, 0.4843], ["Y", "4a", 0, 0, 0], ["O", "4c", 0.4405, 0.25, 0.6296], ["O", "8d", 0.1937, 0.569, 0.692]], "relaxed_in": "r²SCAN", "starting_structure": "a calculated one from the Materials Project"}, "ground_state": {"method": "r²SCAN", "program": "our DFT code", "energy_above_hull_meV_per_atom": 16, "magnetic_order": "none"}, "notes_on_the_results": {"notes": ["Charges from +2 to −4 were calculated, in a supercell of 80 atoms whose images lie 11.8 Å apart. There, at one mean-value k-point, away from Γ, VASP relaxed 38 defect structures with PBEsol, and then, with r²SCAN, the best at each charge that the defect held. A relaxation stops, often at its first step in the second functional, once it is predicted to gain under 4 meV more in the first or 8 meV in the second, and that gain is counted. One that runs out of steps may have up to 50 meV left. The size correction (after Kumagai and Oba) uses a static permittivity of 29 to 58 by axis. Each of two sites of O had its own search through the charges. The numbers here are for the site O2, on which the defect costs least in r²SCAN, to within 0.1 eV, in mid-gap.", "Aligned by the mean electrostatic potential, HSE06's valence-band top lies 0.73 eV below r²SCAN's, and its conduction-band bottom 0.56 eV above r²SCAN's, whose gap is 5.02 eV with the supercell's settings. Unless it is said below, a deep level stays put while those edges move, so its depth changes by that edge's shift.", "With r²SCAN, VASP also relaxed the states that are stable or nearly so in a larger supercell, of 200 atoms whose images lie 15.8 Å apart, and corrected them likewise. That changed their energies by −0.03 eV at +2, −0.02 eV at +1, +0.01 eV at 0, +0.02 eV at −1, −0.04 eV at −2, +0.07 eV at −3 and −0.10 eV at −4. The results include those changes, while the structures, the relaxation that follows a capture and any other state's energy are the first cell's. Counting from the valence-band top, the first cell alone gave (+2/+1) at 3.25 eV; (+1/0) at 4.26 eV; (0/−1) at 5.30 eV; (−1/−3) at 5.52 eV; (−3/−4) at 5.95 eV. Not all of that is settled. A still larger cell might move (−2/−3) and (−3/−4) by up to as much again, either way.", "At a charge of +2, its 2 nearest Y (at first 2.25 Å away) move about 0.25 Å outwards, and its nearest La (at first 2.38 Å away) moves about 0.25 Å outwards. At a charge of +1, with one unpaired electron and 68% of the atoms' spin on two Y and two La, its 2 nearest Y (at first 2.25 Å away) move about 0.15 Å outwards, and its nearest La (at first 2.38 Å away) moves about 0.15 Å outwards. At a charge of 0, its 2 nearest Y (at first 2.25 Å away) move by under 0.05 Å on average, and its nearest La (at first 2.38 Å away) moves about 0.05 Å outwards. At a charge of −1, with one unpaired electron and 75% of the atoms' spin on three La and two Y, its 2 nearest Y (at first 2.25 Å away) move about 0.15 Å inwards, and its nearest La (at first 2.38 Å away) moves about 0.15 Å outwards. At a charge of −2, with two unpaired electrons and 73% of the atoms' spin on two Y and three La, its 2 nearest Y (at first 2.25 Å away) move about 0.25 Å inwards, and its nearest La (at first 2.38 Å away) moves about 0.15 Å outwards.", "These energies put the crystal 16 meV per atom above its competing phases of other formulas, which is within the functional's error, so it is taken as level with them, which narrows the chemical potentials' range or fixes them.", "At a charge of +1 the defect can capture a hole from the valence-band top, which frees 3.27 eV. The atoms then move, by 3.5 amu^½ Å in mass-weighted distance, and give 0.89 eV to phonons, so the emission peaks at 2.38 eV. Of that relaxation, 0.34 eV is the correction for the cell's size, mostly for the ions' polarisation beyond it. The motion and its forces are only those within the cell. By the forces that set off that motion, the phonons' mean energy is 46 meV, and so the Huang–Rhys factor is 19. That makes the band 0.48 eV wide at half its height in the cold, and 0.56 eV at 300 K. The two states' parabolas cross 1.6 eV up, which is the classical barrier to capture without light. Any error in HSE06's gap passes into these energies. Stiff modes rule the phonons' mean energy, so the Huang–Rhys factor is a lower bound. The hole is taken from its band's edge, though by this method it first traps itself in this crystal, by 0.43 eV, which would lower the zero-phonon line by as much. In our tests in GaN, this method's emission peaks were 0.15 to 0.9 eV too low.", "Much of the conduction-band bottom lies on La, whose 4f levels r²SCAN misplaces, so the defect's levels are less sure than usual. At a charge of −3 or −4 the defect has more electrons than its kind usually holds. The extra electrons may be trapped on the host's atoms beside it, and no run shows whether they would be lower if trapped far away.", "The levels on the other site are only for information, and are from r²SCAN's energies in the first supercell, counted from HSE06's valence-band top. On O1 it costs 0.03 eV less in mid-gap, and has (+2/+1) at 3.27 eV; (+1/0) at 4.35 eV; (0/−1) at 5.35 eV; (−1/−2) at 5.52 eV; (−2/−3) at 5.65 eV; (−3/−4) at 5.86 eV.", "A charge more negative than −2 would be unusual for this defect, and isn't counted. Whether a charge more negative than −2 is stable isn't known, since that turns on an energy that this method can't give.", "These numbers aren't settled, and are only for information. With the Fermi level at the valence-band top, the formation energy came out at 17.12 eV at a charge of −3 and 22.90 eV at −4. Counted from the valence-band top, the runs put the level (−2/−3) at 5.61 eV and the level (−3/−4) at 5.78 eV.", "O₂ is taken as no richer than at 1000 K and 1 bar, and all else is at 0 K. With the Fermi level less than 3.56 eV above the valence-band top, or less than 0.55 eV below the conduction-band bottom, its energy is below zero, so it would form until it had pushed the Fermi level back.", "The charge −1 is stable by only 0.09 eV, which is within this method's error, so it may not be stable at all. Each charge's spin was chosen at a k-point that splits degenerate levels, and in PBEsol unless another came close there, so a higher one may be the true one. An element's sites are numbered in the order in which the structure lists them. HSE06 often makes so wide a gap too narrow, by a few tenths of an eV or, in the widest, by over 2 eV, so levels may lie further from one edge or both than is given, and one just inside the true gap may be missed. The edges' error also passes into the formation energies of charged states, and of those with a shallow or localised carrier."]}, "run_times": {"this_property": ["Our DFT code, r²SCAN single point (20 atoms, 36 k-points): 6 s on 4 vCPUs (AMD EPYC 9R45).", "Our DFT code, HSE06 single point with band energies (20 atoms, 24 k-points, bands at 8 k-points): 1.9 min on 16 vCPUs (AMD EPYC).", "Our DFT code, r²SCAN single point with band energies (20 atoms, 64 k-points, bands at 4 k-points): 11 s on 4 vCPUs (AMD EPYC).", "Our DFT code, r²SCAN DFPT Γ-point phonons, permittivity and Born charges with their ground state (20 atoms, 36 k-points, further k-points of its own for the field's response): 5 s on one H100 GPU.", "pydefect, finite-size charge corrections, 56 runs: 1 to 4 s each on 4 vCPUs, summing to 2.1 min.", "Its runs, timed or not, include those on the perfect crystal, and any on an element, but not those behind its hull of competing phases."]}}